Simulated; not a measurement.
{"formula": "Ni2Al5", "space_group": "C2/c", "property": "plasma frequency and Fermi velocity", "method": {"name": "r²SCAN", "program": "The DFT code and BoltzTraP2 26.3.1", "known_error": "In our tests on 28 metals, its plasma frequencies missed the measured ones by 13% in the median and were mostly too high, most of all in the magnets Fe and FeSn, at 1.7 and 2.6 times the measured."}, "notes": ["BoltzTraP2 interpolated the bands from 2248 irreducible k-points. The sums over the Fermi surface are at 300 K, without spin–orbit coupling. The plasma frequency is Drude's, unscreened. All electrons are taken to have one mean free path λ, which isn't calculated. Correlations that make electrons heavier are left out."], "caution": "The crystal's structure or ground state is in some doubt; see the notes after the results.", "values": {"plasma_frequency_eV": 4.36, "rms_fermi_velocity_1e5_m_per_s": 6.24, "resistivity_times_mean_free_path_1e-16_ohm_m2": 17.3, "lowest_plasma_frequency_eV": 3.69, "highest_plasma_frequency_eV": 5.01, "resistivity_times_mean_free_path_along_best_axis_1e-16_ohm_m2": 14.1, "resistivity_times_mean_free_path_along_worst_axis_1e-16_ohm_m2": 22.6}, "structure": {"cell": {"a": 12.717, "b": 4.695, "c": 6.797, "beta": 102.52}, "sites": [["Ni", "8f", 0.1064, 0.1799, 0.0781], ["Al", "4e", 0, 0.8568, 0.25], ["Al", "8f", 0.0883, 0.3426, 0.4306], ["Al", "8f", 0.2184, 0.1141, 0.8223]], "relaxed_in": "r²SCAN", "starting_structure": "a calculated one from the Alexandria database"}, "ground_state": {"method": "r²SCAN", "program": "dft", "energy_above_hull_meV_per_atom": 46, "magnetic_order": "none"}, "notes_on_the_results": {"notes": ["The plasma frequency is 5.01 eV at 6° from a, 4.29 along b and 3.69 at 6° from the normal to the ab plane, with a root mean square of 4.36. On their own k-mesh, these sums have 0.26 states per eV and atom at the Fermi level.", "The resistivity times λ is 14.1 × 10⁻¹⁶ Ω m² along a, 17.2 along b and 22.6 normal to the ab plane, with a harmonic mean of 17.3.", "The remaining notes are on the crystal's structure and ground state.", "Another structure of this formula, one built by analogy with a form of Co₂Al₅, in space group P6_3/mmc, lies 14 meV per atom below the crystal."]}, "run_times": {"this_property": ["r²SCAN single point with band energies, 8 runs (14 atoms, 240 k-points): from 13 s (bands at 102 k-points) to 25 s (bands at 1,124 k-points) on 16 vCPUs (AMD EPYC), summing to 2.5 min.", "BoltzTraP2, band interpolation and Boltzmann transport, 4 runs (14 atoms, 5 bands): from 6 s (102 irreducible k-points) to 29 s (2,248 irreducible k-points) on 4 vCPUs (AMD EPYC), summing to 49 s.", "Together these used 42 vCPU-minutes."]}}